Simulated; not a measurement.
{"formula": "MnPdO4", "space_group": "C2/m", "property": "lattice thermal conductivity", "of": {"temperature_K": 300}, "method": {"name": "the phonons' Boltzmann equation with three-phonon, four-phonon and isotope scattering but none by spins, and wave-like tunnelling between branches, on forces from r²SCAN+U+rVV10", "program": "The DFT code, phono3py 4.13 and FourPhonon 1.3, with our own scripts for the force constants", "known_error": "In our test of r²SCAN+rVV10 near 300 K on 14 crystals of layers or chains, and none of molecules, it was typically a factor of 1.4 from the measured value, and mostly too high. None of those was a metal or a magnet, or held hydrogen."}, "notes": ["The conductivity is a mean over directions, for the perfect lattice as it is at 0 K, whether or not that survives to this temperature.", "The force constants were fitted to the forces in 118 randomly displaced supercells, with Born charges found by perturbation theory with PBEsol+U, on the crystal as relaxed in that, with a U of 3.9 eV on Mn.", "Across weak bonds the value is the least sure: in three layered crystals, other random supercells moved it by 11 to 24%, and the ratio of the best direction to the worst by up to 37%.", "The forces are those of the antiferromagnetic state that was calculated, at 0 K. Heat that the spins carry is left out, and so is their scattering of phonons. That scattering would lower the lattice's part, above all where the spins are disordered. In our test at 300 K, MnF₂, MnO and MnTe, and NiO and Fe₂O₃ with a U, came out at 0.7 to 1.4 times their measured conductivities, but Cr₂O₃ at 3.4 times.", "The strongest bonds set the cubic forces' share, which says little of a loosely held atom.", "The carriers' medians are weighted by the heat that each mode carries, and that of the free path needn't be the product of the other two. These medians follow whichever modes still carry the heat, so more scattering can raise them.", "The carriers' speed along a direction is only its part that way, and the figures that name no direction are of the mean.", "Branches are counted from the lowest at each wavevector.", "The phonons' mesh has 2,090 wavevectors, and a listed mode's share of the heat is that of all its equivalent wavevectors together. The modes nearest Γ also stand for the longer waves that the mesh misses, so their shares, and those of the lowest frequencies, depend on the mesh.", "The grains' walls are taken to scatter every phonon. The values by axis within one grain include tunnelling.", "The crystal is taken as perfectly ordered, and any mixing of its elements on one kind of site, as in a solid solution, would usually lower the conductivity, and greatly if their masses differ widely.", "An element's sites are numbered in the order in which the structure lists them.", "The heat capacity and the diffusivity too are the vibrations' alone.", "Wavevectors q are in the reciprocal axes of the conventional cell.", "The remaining notes are on the crystal's structure and ground state.", "In our tests on oxides, the gap in r²SCAN with a U missed measured ones by 0.5 eV on average, and was about as often too wide as too narrow.", "r²SCAN+U+rVV10 can choose the wrong magnetic order, or give one to a crystal that really has none."], "values": {"conductivity_W_per_m_K": 120, "conductivity_by_axis_W_per_m_K": {"a": 44, "b": 200, "c": 150}, "principal_conductivities_W_per_m_K": [4.6, 150, 200], "isotopically_pure_conductivity_W_per_m_K": 130, "conductivity_in_100_nm_grains_W_per_m_K": 51, "conductivity_by_axis_within_one_100_nm_grain_W_per_m_K": {"a": 18, "b": 87, "c": 63}, "frequency_below_which_heat_is_carried_in_100_nm_grains_cm-1": {"50%": 163, "90%": 313}, "percent_of_heat_by_the_lowest_three_branches_in_100_nm_grains": 65, "lattice_thermal_diffusivity_mm2_per_s": 45, "isochoric_heat_capacity_MJ_per_m3_K": 2.66, "heat_carriers": {"median_free_path_nm": 120, "median_speed_km_per_s": 4.4, "median_lifetime_ps": 23, "percent_of_heat_capacity_that_carries_half_the_heat": 6.3}, "heat_carriers_along_the_best_direction": {"median_speed_km_per_s": 3.8, "median_lifetime_ps": 21, "percent_of_heat_capacity_that_carries_half_the_heat": 4.6}, "heat_carriers_along_the_worst_direction": {"median_speed_km_per_s": 1.2, "median_lifetime_ps": 40, "percent_of_heat_capacity_that_carries_half_the_heat": 0.58}, "frequency_below_which_heat_is_carried_cm-1": {"50%": 136, "90%": 259}, "percent_of_heat_by_frequency_cm-1": {"0 to 50": 12, "50 to 100": 21, "100 to 150": 24, "150 to 200": 22, "200 to 250": 9, "250 to 300": 5, "300 to 350": 3, "over 350": 4}, "percent_of_heat_by_branch": {"1": 17, "2": 26, "3": 33, "4": 12, "5": 7, "6": 3, "7 to 18": 3}, "modes_that_carry_the_most_heat": [{"branch": 3, "at": "q = (0, 0, 1/11)", "equivalent_wavevectors": 2, "frequency_cm-1": 46, "speed_km_per_s": 7.7, "lifetime_ps": 240, "percent_of_heat": 1.6}, {"branch": 3, "at": "q = (1/5, 1/19, −1/11)", "equivalent_wavevectors": 4, "frequency_cm-1": 64, "speed_km_per_s": 7.5, "lifetime_ps": 99, "percent_of_heat": 1.1}, {"branch": 2, "at": "q = (1/5, 0, −1/11)", "equivalent_wavevectors": 2, "frequency_cm-1": 27, "speed_km_per_s": 4.6, "lifetime_ps": 400, "percent_of_heat": 1.1}, {"branch": 3, "at": "q = (1/5, 0, −1/11)", "equivalent_wavevectors": 2, "frequency_cm-1": 48, "speed_km_per_s": 7.7, "lifetime_ps": 140, "percent_of_heat": 1.0}, {"branch": 3, "at": "q = (1/5, 1/19, 0)", "equivalent_wavevectors": 4, "frequency_cm-1": 49, "speed_km_per_s": 7.3, "lifetime_ps": 85, "percent_of_heat": 0.9}, {"branch": 3, "at": "q = (0, 1/19, 1/11)", "equivalent_wavevectors": 4, "frequency_cm-1": 65, "speed_km_per_s": 7.5, "lifetime_ps": 83, "percent_of_heat": 0.9}, {"branch": 3, "at": "q = (0, 1/19, 0)", "equivalent_wavevectors": 2, "frequency_cm-1": 46, "speed_km_per_s": 7.7, "lifetime_ps": 140, "percent_of_heat": 0.9}, {"branch": 2, "at": "q = (0, 1/19, 1/11)", "equivalent_wavevectors": 4, "frequency_cm-1": 41, "speed_km_per_s": 4.9, "lifetime_ps": 150, "percent_of_heat": 0.7}], "heat_capacity_weighted_anharmonic_linewidth_percent_of_frequency": 0.27, "cubic_forces_at_classical_thermal_displacements_percent_of_harmonic": 13, "four_phonon_percent_of_heat_carrying_phonons_scattering": 4, "tunnelling_percent_of_conductivity": 0}, "structure": {"cell": {"a": 10.031, "b": 2.944, "c": 5.13, "beta": 120.54}, "sites": [["Mn", "2a", 0, 0, 0], ["Pd", "2d", 0, 0.5, 0.5], ["O", "4i", 0.1129, 0, 0.7926], ["O", "4i", 0.3896, 0, 0.7354]], "relaxed_in": "r²SCAN+U+rVV10 (U = 1.7 eV on Mn)", "starting_structure": "a calculated one from the Alexandria database"}, "ground_state": {"method": "r²SCAN+U+rVV10", "program": "dft", "energy_above_hull_meV_per_atom": 76, "magnetic_order": "antiferromagnetic"}, "notes_on_the_results": {"notes": ["The direction of the lowest principal value lies along the normal to b and c.", "The conductivity would be 6% higher without four-phonon scattering, and 20% lower in the relaxation-time approximation.", "Our own correction for the longest sound waves, which phono3py's mesh samples poorly, gives 5% of the conductivity.", "By the fitted force constants, the lowest optical mode at Γ is 196 cm⁻¹, with 44% of its kinetic energy on Mn, 34% on Pd and 22% on O (16% on O2); and the lowest mode of the waves that double the cell, at the zone-boundary point q = (1, 0, 0), is 40 cm⁻¹, moving the atoms mostly along b, with 48% of its kinetic energy on Pd, 27% on O (13% on O2 and 13% on O1) and 25% on Mn. Under 40 cm⁻¹ the fit can be off by tens of cm⁻¹, and can hide a weak instability. A mode can be low because its atoms are heavy, so these shares needn't show which atom is held most loosely.", "A separate calculation of its harmonic spectrum, by frozen waves, found no imaginary mode at its own wavevectors."]}, "run_times": {"this_property": ["Drawing of randomly displaced supercells: 2 s on 4 vCPUs (AMD EPYC).", "r²SCAN+U+rVV10 single point, 122 runs (spin-polarised): from 14 s (36 atoms, 16 k-points) to 59 s (60 atoms, 3×3×3 k-mesh) on 16 vCPUs, summing to 46 min.", "PBEsol+U single point (12 atoms, 100 k-points, spin-polarised): 11 s on 4 vCPUs (AMD EPYC).", "PBEsol+U relaxation, 3 runs (12 atoms, spin-polarised): from 9 s (80 k-points, 2 steps) to 15 s (294 k-points, 2 steps) on 16 vCPUs (AMD EPYC), summing to 36 s.", "PBEsol+U single point with band energies, 3 runs (12 atoms, 294 k-points, spin-polarised): from 12 s (bands at 40 k-points) to 18 s (bands at 133 k-points) on 16 vCPUs (AMD EPYC), summing to 43 s.", "PBEsol+U DFPT permittivity and Born charges with their ground state (12 atoms, 120 k-points, further k-points of its own for the field's response, spin-polarised): 53 s on 16 vCPUs (AMD EPYC).", "phono3py and FourPhonon, phonon Boltzmann transport with three-phonon scattering and randomly sampled four-phonon processes, after a fit of force constants to given forces (6 atoms, 2,090 three-phonon q-points): 7.1 min on 16 vCPUs (Intel Xeon).", "Together these used 15 vCPU-hours."]}}